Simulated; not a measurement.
{"formula": "MgHgSe2", "space_group": "R3m", "property": "surface energy and band edges", "of": {"face": "(0 1 -1 8)", "terminations": ["HgSe (out of MgHgSe2), with MgHgSe2 at 2.11 Å beneath it as cut", "MgSe (out of MgHgSe2), with MgHgSe2 at 2.11 Å beneath it as cut"]}, "method": {"name": "r²SCAN+rVV10 on a slab, with HSE06 for the band edges that are marked so", "program": "dft", "known_error": "In our tests on ten faces, ionisation energies were on average 0.4 eV off in HSE06 and 0.8 in r²SCAN, and up to 1.1 and 1.7 too low (MgO), and seven faces' affinities 0.3 and 0.4 eV off on average, and up to 0.9 and 1.2; the surface energy is untested."}, "notes": ["The cut shares one plane's atoms unevenly between the two sides, and a face that ends in a whole plane can have very different values.", "The cut breaks 5.8 Hg–Se (2.65 to 2.66 Å) and 1.9 Mg–Se (2.58 Å) bonds per nm², for the two new faces together.", "The slab's two sides differ, so its energy and stress are their means, and any pair of numbers is in the order of the terminations.", "The slab is bare and stoichiometric. A learned potential (PET-OMat) chose its cut and starting positions, from which r²SCAN+rVV10 relaxed it, with its middle held. A reconstruction may have been missed.", "The values leave out spin–orbit coupling.", "The remaining notes are on the crystal's structure and ground state.", "Without spin–orbit coupling, a narrow gap in r²SCAN+rVV10 of a compound of Sb, Te, Hg or Tl can be too wide as well as too narrow."], "caution": "Some of these results are doubtful; see the notes after them.", "structure": {"cell": {"a": 4.284, "c": 20.745}, "sites": [["Mg", "3a", 0, 0, 0], ["Hg", "3a", 0, 0, 0.4967], ["Se", "3a", 0, 0, 0.3684], ["Se", "3a", 0, 0, 0.876]], "relaxed_in": "r²SCAN+rVV10", "starting_structure": "a calculated one from the Alexandria database", "slab": {"atoms": 40, "thickness_A": 21.3, "surface_cell": {"a": 4.28, "b": 12.07, "gamma": 90.0}}}, "values": {"mean_surface_energy_J_per_m2": 0.5, "ionisation_energy_eV": [6.0, 5.99], "electron_affinity_eV": [5.36, 5.35], "ionisation_energy_hse06_eV": [6.27, 6.28], "electron_affinity_hse06_eV": [5.15, 5.16], "mean_tensile_surface_stress_averaged_over_directions_N_per_m": 0.2, "outer_atoms_move_out_from_slab_middle_A": [{"Hg": -0.49, "Se": 0.28}, {"Se": 0.11, "Mg": -0.61}]}, "ground_state": {"method": "r²SCAN+rVV10", "program": "dft", "energy_above_hull_meV_per_atom": 36, "magnetic_order": "none"}, "notes_on_the_results": {"notes": ["The surface stress isn't converged with thickness: a thinner slab gives -0.3 N/m.", "Another cut of this face gives 0.45 J/m², as the mean of its two sides."]}, "run_times": {"this_property": ["The learned potential PET-OMat, first guess at the structure, which DFT may not use (4 atoms): 9 s on 4 vCPUs (AMD EPYC).", "The learned potential PET-OMat, screening and relaxations of candidate slabs, 3 runs (at most 128 atoms): from 29 s (1 face) to 3.5 min (12 faces) on 16 vCPUs (AMD EPYC), summing to 5.5 min.", "r²SCAN+rVV10 relaxation in a fixed cell, 8 runs (cell with vacuum): from 45 s (40 atoms, 9 k-points, 5 steps) to 2.5 min (56 atoms, 9 k-points, 8 steps) on 16 vCPUs (AMD EPYC), summing to 10 min.", "r²SCAN+rVV10 single point, 15 runs (cell with vacuum): from 18 s (28 atoms, 8 k-points) to 2.6 min (40 atoms, 21 k-points) on 16 vCPUs, summing to 15 min.", "r²SCAN+rVV10 single point, 3 runs: from 12 s (4 atoms, 256 k-points) to 44 s (8 atoms, 192 k-points) on 4 vCPUs (AMD EPYC), summing to 82 s.", "r²SCAN+rVV10 single point with band energies, 4 runs (cell with vacuum): from 88 s (40 atoms, 16 k-points, bands at 20 k-points) to 3.2 min (56 atoms, 16 k-points, bands at 20 k-points) on 16 vCPUs (AMD EPYC), summing to 8.3 min.", "r²SCAN+rVV10 single point with band energies (4 atoms, 196 k-points, bands at 1 k-point): 9 s on 4 vCPUs (AMD EPYC).", "HSE06 single point with band energies (4 atoms, 196 k-points, bands at 1 k-point): 22 s on 16 vCPUs (AMD EPYC).", "HSE06 single point, 4 runs (cell with vacuum): from 13 min (28 atoms, 9 k-points) to 44 min (40 atoms, 4 k-points) on 16 vCPUs (AMD EPYC), summing to 98 min.", "Together these used 37 vCPU-hours.", "These runs were for 4 cuts of its faces together."]}}